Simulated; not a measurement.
{"formula": "PbV(OH)2F3", "space_group": "P-1", "property": "electric field gradients and quadrupole couplings", "method": {"name": "r²SCAN+U+rVV10 (U = 1 eV on V)", "program": "dft", "known_error": "In our tests on 74 crystals, none a known magnet or with a U, 83 quadrupole couplings lay typically 10% from the measured ones, but small ones can be far off, and in four salts with nearly degenerate d orbitals Fe's Mössbauer splittings were mostly 1.6 to 3 times too large."}, "notes": ["The gradients are for atoms at rest. Vzz is the tensor's principal value of largest size. A coupling is the size of eQVzz/h, for the isotope's tabulated quadrupole moment Q (Stone, IAEA, INDC(NDS)-0833, 2021). A site's number counts its element's sites in the structure's order.", "Spin–orbit coupling is left out, which can move the gradients at and beside Pb. In our tests it moved some heavy elements' by next to nothing, and Bi's in Bi₂Se₃ by over half.", "We haven't compared a gradient at Pb with measurement, so the known error doesn't cover it.", "The gradients are those of the magnetic state, whose order, uneven filling of the orbitals or slight distortion can give a site a gradient or an asymmetry that the structure's symmetry forbids. Where it makes a site's atoms differ, the largest is given. An NQR line leaves out the hyperfine field of that order, which would split it.", "Our tests had no ²H. Where water or a CH₃, NH₃ or NH₄ group turns, a measured coupling is an average, and can be far smaller.", "The remaining notes are on the crystal's structure and ground state.", "In our tests on five chlorides and bromides, the gap in r²SCAN with a U was up to 1.5 eV too narrow. We have tested no fluoride, whose gap may be several eV too narrow.", "r²SCAN+U+rVV10 can choose the wrong magnetic order, or give one to a crystal that really has none."], "caution": "Some of these results are doubtful; see the notes after them.", "structure": {"cell": {"a": 5.132, "b": 6.24, "c": 6.988, "alpha": 74.61, "beta": 88.07, "gamma": 72.08}, "sites": [["Pb", "2i", 0.2063, 0.1839, 0.1877], ["V", "2i", 0.161, 0.3092, 0.6739], ["O", "2i", 0.1065, 0.6473, 0.5562], ["O", "2i", 0.1024, 0.6063, 0.1252], ["H", "2i", 0.2742, 0.6934, 0.5421], ["H", "2i", 0.2744, 0.6445, 0.1256], ["F", "2i", 0.2021, 0.9827, 0.7807], ["F", "2i", 0.4459, 0.278, 0.8739], ["F", "2i", 0.4427, 0.2375, 0.4889]], "relaxed_in": "r²SCAN+U+rVV10 (U = 1 eV on V)", "starting_structure": "a calculated one from the Open Quantum Materials Database"}, "values": {"sites": {"Pb": {"Vzz_1e21_V_per_m2": -13.3, "asymmetry": 0.8}, "V": {"Vzz_1e21_V_per_m2": -7.93, "asymmetry": 0.08, "Vzz_axis": "towards a neighbouring F", "isotope": "51V", "quadrupole_coupling_size_MHz": 9.97, "highest_NQR_line_MHz": 2.13}, "O1": {"Vzz_1e21_V_per_m2": 8.58, "asymmetry": 0.18, "isotope": "17O", "quadrupole_coupling_size_MHz": 5.31, "highest_NQR_line_MHz": 1.58}, "O2": {"Vzz_1e21_V_per_m2": 8.13, "asymmetry": 0.24, "isotope": "17O", "quadrupole_coupling_size_MHz": 5.03, "highest_NQR_line_MHz": 1.49}, "H1": {"Vzz_1e21_V_per_m2": 3.35, "asymmetry": 0.03, "isotope": "2H", "quadrupole_coupling_size_MHz": 0.232, "highest_NQR_line_MHz": 0.175}, "H2": {"Vzz_1e21_V_per_m2": 3.38, "asymmetry": 0.02, "isotope": "2H", "quadrupole_coupling_size_MHz": 0.234, "highest_NQR_line_MHz": 0.177}, "F1": {"Vzz_1e21_V_per_m2": 4.88, "asymmetry": 0.64}, "F2": {"Vzz_1e21_V_per_m2": 4.51, "asymmetry": 0.93}, "F3": {"Vzz_1e21_V_per_m2": 4.61, "asymmetry": 0.46}}}, "ground_state": {"method": "r²SCAN+U+rVV10", "program": "dft", "energy_above_hull_meV_per_atom": 4, "magnetic_order": "antiferromagnetic"}, "notes_on_the_results": {"notes": ["By Löwdin's projections, V's d orbitals hold 3.17 electrons, and dxy + dx²−y² − (dxz + dyz)/2 − dz² is −0.72, with z along the axis of Vzz. These counts move charge from anions to cations, so they compare only between sites with like neighbours, and to about 0.03 electron. A positive imbalance makes Vzz more positive, but uneven p orbitals, which aren't counted, often outweigh it.", "Where the asymmetry is near 1, Vzz's sign and axis say little.", "The remaining notes are on the crystal's structure and ground state.", "The electrons with a U may settle in several states, and this is the lowest that a search found in this cell."]}, "run_times": {"this_property": ["r²SCAN+U+rVV10 single point with electric field gradients (36 atoms, 108 k-points, spin-polarised): 34 s on 16 vCPUs (AMD EPYC).", "r²SCAN+U+rVV10 single point (36 atoms, 108 k-points, spin-polarised): 44 s on 16 vCPUs (AMD EPYC).", "Together these used 21 vCPU-minutes."]}}